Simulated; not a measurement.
{"formula": "AgNbO3", "space_group": "Pbcm", "property": "relaxed structure and ground state", "method": {"name": "rev-vdW-DF2", "program": "VASP 6.6.1", "in_general": "The crystal is relaxed with density functional theory in VASP, a plane-wave PAW code, using rev-vdW-DF2, a nonlocal van der Waals functional, with spin. DFT starts from a learned potential's guess (PET-MAD or PET-OMat) where that lies near the starting structure, and from the starting structure too where the guess goes far. A few collinear magnetic orders are tried wherever a moment survives, and the relaxation keeps the starting symmetry unless such an order lowers it. All this is at 0 K, for perfectly ordered crystals, without zero-point energy, spin–orbit coupling or a Hubbard U. VASP gives the energies, forces and stresses, and our own optimiser moves the atoms and the cell, with the stress corrected for the finite cutoff."}, "structure": {"cell": {"a": 5.57, "b": 5.644, "c": 15.622}, "sites": [["Ag", "4c", 0.2425, 0.25, 0], ["Ag", "4d", 0.2386, 0.2234, 0.25], ["Nb", "8e", 0.2561, 0.7208, 0.125], ["O", "4c", 0.8134, 0.25, 0], ["O", "4d", 0.3101, 0.7726, 0.25], ["O", "8e", 0.0416, 0.0346, 0.641], ["O", "8e", 0.4593, 0.0423, 0.109]], "relaxed_in": "rev-vdW-DF2", "starting_structure": "a measured one from the Crystallography Open Database", "before_relaxation": {"space_group": "Pbcm", "cell": {"a": 5.546, "b": 5.603, "c": 15.636}, "sites": [["Ag", "4c", 0.2445, 0.25, 0], ["Ag", "4d", 0.2423, 0.2274, 0.25], ["Nb", "8e", 0.2548, 0.7234, 0.125], ["O", "4c", 0.8043, 0.25, 0], ["O", "4d", 0.3022, 0.7664, 0.25], ["O", "8e", 0.0334, 0.0273, 0.6387], ["O", "8e", 0.4662, 0.0364, 0.1113]]}}, "values": {"volume_Å3_per_atom": 12.28, "density_g_per_cm3": 6.73, "formation_energy_eV_per_atom": -1.991, "band_gap_eV": 1.65, "least_direct_gap_eV": 1.69, "magnetic_order": "none"}, "measured": ["Measured at 292 K: a = 5.546 Å, b = 5.603 Å and c = 15.636 Å (Fábry et al., Acta Crystallographica C, 2000; COD 1100916). The relaxed volume is 1.1% larger. In the measured cell, the relaxed fractional coordinates put every atom within 0.08 Å of its measured place."], "notes_on_the_results": {"notes": ["Relaxed AgNbO₃: space group Pbcm, 40 atoms in the primitive cell, 12.28 Å³ per atom, 6.73 g/cm³", "Neighbours: Ag1 has 9 O (3 at 2.39 and 6 at 2.75 to 2.89 Å) [3 more O at 3.15 to 3.18 Å]. Ag2 has 8 O at 2.44 to 2.73 Å [2 more O at 3.07 to 3.12 Å]. Nb has 6 O at 1.89 to 2.17 Å [NbO₆ octahedron, uneven bonds, angles 83 to 98°]. O1 has 2 Nb at 2.00 Å (158° apart) and 3 Ag (1 at 2.39 and 2 at 2.84 Å). O2 has 2 Nb at 2.00 Å (156° apart) and 2 Ag at 2.53 and 2.58 Å. O3 has 2 Nb at 1.89 and 2.17 Å (162° apart) and 3 Ag (1 at 2.44, 1 at 2.73 and 1 at 2.75 Å). O4 has 2 Nb at 1.89 and 2.15 Å (151° apart) and 3 Ag (1 at 2.39, 1 at 2.72 and 1 at 2.89 Å). The shortest Ag–Nb distance is 3.30 Å, Ag–Ag 3.88 Å and Nb–Nb 3.91 Å.", "Formation energy: −1.991 eV per atom, from fcc Ag (space group Fm-3m), bcc Nb (space group Im-3m) and O₂ molecules.", "Magnetism: no moments survive from a start with parallel spins.", "Band gap (rev-vdW-DF2): 1.65 eV, indirect, from a point near k = (0.45, 0.15, 0) to a point near k = (0.5, 0.48, 0). The least direct gap is 1.69 eV, at a point near k = (0.5, 0.47, 0). Here k is in the reciprocal axes of the conventional cell."]}, "run_times": {"this_calculation": ["The learned potential PET-MAD, first guess at the structure, which DFT may not use (40 atoms): 9 s on 4 vCPUs (AMD EPYC).", "VASP, rev-vdW-DF2 single point, 2 runs (40 atoms): 7.6 min (50 k-points) and 10 min (12 k-points, spin-polarised, light settings) on 32 vCPUs.", "The learned potential PET-OMat, finite-difference Hessian to precondition DFT's relaxation (40 atoms): 18 s on 4 vCPUs (AMD EPYC).", "VASP, rev-vdW-DF2 relaxation (40 atoms, 12 k-points, 5 steps): 13 min on 32 vCPUs (AMD EPYC).", "VASP, rev-vdW-DF2 single point with band energies (40 atoms, 18 k-points, bands at 119 k-points): 38 min on 32 vCPUs (AMD EPYC).", "Together these used 37 vCPU-hours."]}}